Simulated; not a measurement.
{"formula": "GdPd2Si", "space_group": "Pnma", "property": "electric field gradients and quadrupole couplings", "method": {"name": "r²SCAN", "program": "our DFT code", "known_error": "In our tests on 74 crystals, none a known magnet or with a U, 83 quadrupole couplings lay typically 10% from the measured ones, but small ones can be far off, and in four salts with nearly degenerate d orbitals Fe's Mössbauer splittings were mostly 1.6 to 3 times too large."}, "notes": ["The gradients are for atoms at rest. Vzz is the tensor's principal value of largest size. A coupling is the size of eQVzz/h, for the isotope's tabulated quadrupole moment Q (Stone, IAEA, INDC(NDS)-0833, 2021).", "Spin–orbit coupling is left out, which can move the gradients at and beside Gd. In our tests it moved some heavy elements' by next to nothing, and Bi's in Bi₂Se₃ by over half.", "The gradient at Pd is what is left of large parts that cancel. In our repeats of gradients over 0.3 × 10²¹ V/m² that passed our other checks, our DFT code's and VASP's sizes differed by over a quarter at 3 of 36 sites of Pd and 12 of 55 of Pt.", "The gradient at Gd is less sure than the known error says: in our tests on three metals, Gd's was 0.4 to 1.6 times the measured one.", "The gradients are those of the magnetic state, whose order, uneven filling of the orbitals or slight distortion can give a site a gradient or an asymmetry that the structure's symmetry forbids. Where it makes a site's atoms differ, the largest is given. An NQR line leaves out the hyperfine field of that order, which would split it.", "The remaining notes are on the crystal's structure and ground state.", "r²SCAN can choose the wrong magnetic order in a metal."], "caution": "Some of these results are doubtful; see the notes after them.", "structure": {"cell": {"a": 7.427, "b": 6.907, "c": 5.554}, "sites": [["Gd", "4c", 0.0312, 0.25, 0.1439], ["Pd", "8d", 0.1752, 0.0519, 0.5939], ["Si", "4c", 0.3766, 0.25, 0.8539]], "relaxed_in": "r²SCAN", "starting_structure": "a calculated one from the Open Quantum Materials Database"}, "values": {"sites": {"Gd": {"Vzz_1e21_V_per_m2": 9.12, "asymmetry": 0.56, "Vzz_axis": "along b", "isotope": "155Gd", "quadrupole_coupling_size_MHz": 280, "highest_NQR_line_MHz": 147}, "Pd": {"Vzz_1e21_V_per_m2": -6.7, "asymmetry": 0.76, "isotope": "105Pd", "quadrupole_coupling_size_MHz": 107, "highest_NQR_line_MHz": 29.4}, "Si": {"Vzz_1e21_V_per_m2": 1.8, "asymmetry": 0.87}}}, "ground_state": {"method": "r²SCAN", "program": "our DFT code", "energy_above_hull_meV_per_atom": 0, "magnetic_order": "ferromagnetic", "kind_of_order_is_decided_in_this_method": false}, "notes_on_the_results": {"notes": ["At Pd and Si, a coarser mesh of k-points may change the gradient by up to a quarter, or by 0.04 × 10²¹ V/m² where it is small.", "Where the asymmetry is near 1, Vzz's sign and axis say little.", "The remaining notes are on the crystal's structure and ground state.", "The magnetic order is undecided, since the lowest states are too close to rank with confidence."]}, "run_times": {"this_property": ["Our DFT code, r²SCAN single point with electric field gradients, 2 runs (16 atoms, spin-polarised): 1.7 min (336 k-points) and 2.8 min (672 k-points) on 16 vCPUs (AMD EPYC)."]}}